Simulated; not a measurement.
{"formula": "C8H6O4S2W", "space_group": "P-1", "property": "orbital make-up of the electronic states", "method": {"name": "r²SCAN+rVV10, with Löwdin's projections of the states", "program": "our DFT code", "known_error": "In our tests on 61 crystals, our DFT code and VASP agreed within 0.05 eV on a centre and 1 point on a share nine times in ten, but another choice of orbitals often changes a share by 10 to 60% of itself, and typically moves a centre by 0.1 eV, or by 0.3 for an early metal's d and 0.7 for a metal's p."}, "notes": ["Our DFT code projects the states on free atoms' orbitals, made orthogonal by Löwdin's method, and our own script averages over energy, so counts and shares are approximate.", "A shell's centre is the mean energy of the middle 80% of its filled states, over all its element's atoms, and its marks are the means around their 10% and 90% points. Its count includes its share of the bonds, so a formally empty shell has one too.", "What a shell has below the lowest energy that is counted, as in the 2s bands of N, O and F, is left out, so its count can be short.", "Energies are from the valence-band top, and states are counted down to −12 eV. A shell may have gaps between its marks, so its centre is a mean and needn't be a level. Weight in a distant band can pull a mark far out, and the centre too.", "The shares of the highest filled and the lowest empty state are means over any states that are degenerate with them. Those within 0.3 eV can differ, since a flatter band nearby can outweigh that state.", "The rest of the states lies in shells that aren't named, such as most elements' outer s, or in no orbital, as between the atoms. Most metals' empty p shells aren't projected on, so their neighbours' counts and shares take in part of that weight.", "These states are calculated without spin–orbit coupling, which would split W 5d."], "caution": "The crystal's structure or ground state is in some doubt; see the notes after the results.", "structure": {"cell": {"a": 6.827, "b": 7.483, "c": 12.104, "alpha": 95.04, "beta": 97.68, "gamma": 115.45}, "sites": [["W", "2i", -0.0014, 0.194, 0.2153], ["H", "2i", 0.1041, 0.3011, 0.6788], ["H", "2i", 0.1705, 0.6264, 0.3753], ["H", "2i", 0.2476, 0.171, 0.63], ["H", "2i", 0.3164, 0.8913, 0.4017], ["H", "2i", 0.3542, 0.4316, 0.6315], ["H", "2i", 0.414, 0.7467, 0.4793], ["C", "2i", 0.0782, 0.2559, 0.4983], ["C", "2i", 0.1066, 0.6377, 0.8756], ["C", "2i", 0.1311, 0.7638, 0.5286], ["C", "2i", 0.1247, 0.0049, 0.1684], ["C", "2i", 0.2017, 0.2916, 0.6164], ["C", "2i", 0.2566, 0.0163, 0.9001], ["C", "2i", 0.2658, 0.7565, 0.4415], ["C", "2i", 0.2775, 0.3803, 0.1668], ["O", "2i", 0.1587, 0.5362, 0.9245], ["O", "2i", 0.1918, 0.8937, 0.1433], ["O", "2i", 0.3984, 0.1399, 0.9653], ["O", "2i", 0.4366, 0.4936, 0.1434], ["S", "2i", 0.2226, 0.2438, 0.3936], ["S", "2i", 0.2558, 0.8022, 0.6688]], "relaxed_in": "r²SCAN+rVV10", "starting_structure": "a measured one from the Crystallography Open Database"}, "values": {"filled_shells": {"W 5d": {"electrons_per_atom": 4.9, "centre_eV": -3.41, "lower_mark_eV": -8.0, "upper_mark_eV": -0.5}, "H 1s": {"electrons_per_atom": 0.6, "centre_eV": -5.05, "lower_mark_eV": -8.3, "upper_mark_eV": -2.9}, "C 2p": {"electrons_per_atom": 2.5, "centre_eV": -5.58, "lower_mark_eV": -8.3, "upper_mark_eV": -2.0}, "O 2p": {"electrons_per_atom": 4.4, "centre_eV": -6.71, "lower_mark_eV": -9.3, "upper_mark_eV": -4.1}, "S 3p": {"electrons_per_atom": 4.2, "centre_eV": -2.72, "lower_mark_eV": -6.5, "upper_mark_eV": -1.1}}, "shares_within_0.3_eV_of_the_valence_band_top_percent": {"C 2p": 50, "S 3p": 17, "W 5d": 17, "O 2p": 5, "H 1s": 5, "the rest": 6}, "shares_within_0.3_eV_of_the_conduction_band_bottom_percent": {"C 2p": 32, "S 3p": 26, "W 5d": 17, "O 2p": 14, "H 1s": 1, "the rest": 9}, "shares_of_the_highest_filled_state_percent": {"C 2p": 50, "W 5d": 17, "S 3p": 17, "O 2p": 5, "H 1s": 5, "the rest": 6}, "shares_of_the_lowest_empty_state_percent": {"C 2p": 30, "S 3p": 24, "W 5d": 18, "O 2p": 14, "H 1s": 2, "the rest": 11}}, "ground_state": {"method": "r²SCAN+rVV10", "program": "our DFT code", "energy_above_hull_meV_per_atom": 344, "magnetic_order": "none"}, "notes_on_the_results": {"notes": ["The remaining notes are on the crystal's structure and ground state.", "In our tests on crystals of molecules, so narrow a gap in r²SCAN+rVV10 was typically 25 to 40% narrower than HSE06's."]}, "run_times": {"this_property": ["Our DFT code, r²SCAN+rVV10 single point with density of states (42 atoms, 48 k-points, 405-point k-mesh for the density of states): 2.0 min on 16 vCPUs (AMD EPYC)."]}}